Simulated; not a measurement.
{"formula": "ScZrCoRh", "space_group": "F-43m", "property": "orbital make-up of the electronic states", "method": {"name": "r²SCAN, with Löwdin's projections of the states", "program": "our DFT code", "known_error": "In our tests on 61 crystals, our DFT code and VASP agreed within 0.05 eV on a centre and 1 point on a share nine times in ten, but another choice of orbitals often changes a share by 10 to 60% of itself, and typically moves a centre by 0.1 eV, or by 0.3 for an early metal's d and 0.7 for a metal's p."}, "notes": ["Our DFT code projects the states on free atoms' orbitals, made orthogonal by Löwdin's method, and our own script averages over energy, so counts and shares are approximate.", "A shell's centre is the mean energy of the middle 80% of its filled states, over all its element's atoms, and its marks are the means around their 10% and 90% points. Its count includes its share of the bonds, so a formally empty shell has one too.", "Energies are from the Fermi level, and states are counted down to −12 eV, or −17 for Sc 3d and Zr 4d. A shell may have gaps between its marks, so its centre is a mean and needn't be a level. Weight in a distant band can pull a mark far out, and the centre too.", "Densities of states are of both spins, and are converged to about 5%, except beside narrow peaks and in dips. Those at the Fermi level are averaged over about 0.1 eV, so beside a steep edge they take in its tail.", "The rest of the states lies in shells that aren't named, such as most elements' outer s, or in no orbital, as between the atoms. Most metals' empty p shells aren't projected on, so their neighbours' counts and shares take in part of that weight.", "The d shell of Sc is wide enough to take in part of the neighbours' states, so its weight in the filled states and at the Fermi level can be too high.", "The remaining notes are on the crystal's structure and ground state.", "r²SCAN puts the magnetic metals Cr, Fe and Co too low in energy beside many of their compounds, so one that has been made can seem unstable, most of all where that element is among its competing phases.", "r²SCAN can give a metal moments that are too large, or that the real one lacks, and can choose the wrong order."], "structure": {"cell": {"a": 6.448}, "sites": [["Sc", "4a", 0, 0, 0], ["Zr", "4b", 0.5, 0.5, 0.5], ["Co", "4c", 0.25, 0.25, 0.25], ["Rh", "4d", 0.75, 0.75, 0.75]], "relaxed_in": "r²SCAN", "starting_structure": "a calculated one from the Alexandria database"}, "values": {"filled_shells": {"Sc 3d": {"electrons_per_atom": 1.8, "centre_eV": -2.38, "lower_mark_eV": -4.2, "upper_mark_eV": -0.7}, "Zr 4d": {"electrons_per_atom": 3.1, "centre_eV": -2.57, "lower_mark_eV": -4.3, "upper_mark_eV": -0.6}, "Co 3d": {"electrons_per_atom": 7.8, "centre_eV": -2.23, "lower_mark_eV": -3.7, "upper_mark_eV": -1.2}, "Rh 4d": {"electrons_per_atom": 8.3, "centre_eV": -3.2, "lower_mark_eV": -4.1, "upper_mark_eV": -1.9}}, "states_at_the_fermi_level_per_eV_per_atom": 0.37, "mean_states_per_eV_per_atom_in_ranges_from_the_fermi_level": {"−1.5 to 0 eV": 0.74, "−0.3 to 0 eV": 0.42, "0 to 0.3 eV": 0.39, "0 to 1.5 eV": 0.91}, "shares_at_the_fermi_level_percent": {"Zr 4d": 36, "Sc 3d": 17, "Rh 4d": 12, "Co 3d": 9, "the rest": 25}, "states_at_the_fermi_level_per_eV_per_atom_of_its_element": {"Sc 3d": 0.25, "Zr 4d": 0.53, "Co 3d": 0.14, "Rh 4d": 0.18}}, "ground_state": {"method": "r²SCAN", "program": "our DFT code", "energy_above_hull_meV_per_atom": 57, "magnetic_order": "ferromagnetic"}, "notes_on_the_results": {"notes": ["Within 1.5 eV of the Fermi level the density of states, per eV and atom and averaged over about 0.1 eV, is highest (1.86) at the upper end of that range. Within 1.5 eV of the Fermi level it is lowest (0.34) at +0.10 eV."]}, "run_times": {"this_property": ["Our DFT code, r²SCAN single point with density of states (4 atoms, 10×10×10 k-mesh, 18×18×18 k-mesh for the density of states, spin-polarised): 71 s on 4 vCPUs (Intel Xeon)."]}}